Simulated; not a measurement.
{"formula": "CAs2O5", "space_group": "P1", "property": "Raman spectrum", "method": {"name": "harmonic modes at Γ, from force constants by displacements in r²SCAN+rVV10, and Born charges and Raman tensors by perturbation theory in r²SCAN, with Placzek's formula for a powder's areas at 532 nm and 300 K, off resonance", "program": "The DFT code, with our own scripts for the modes, their symmetries and their areas", "known_error": "In our tests on 40 insulators, half of 110 measured Raman lines were met within 1.4%, and nine in ten within 7%; the line of largest area was the one that is measured strongest in 8 of 10 crystals (whose spectra we took from memory), and no efficiency was set against a measured one."}, "notes": ["Strongest means of largest area. Widths aren't calculated, and a narrow line may stand taller.", "Only a few kinds of bond are examined in naming a mode's motion, so it may also stretch others.", "Stability away from Γ wasn't calculated.", "The remaining notes are on the crystal's structure and ground state.", "The gap in r²SCAN+rVV10 is typically 20 to 30% too narrow, by our tests."], "caution": "The crystal's structure or ground state is in some doubt; see the notes after the results.", "values": {"lines_allowed_by_symmetry": 21, "strongest_line_cm-1": 575, "strongest_line_percent_of_area": 26, "strongest_line_efficiency_1e-9_per_cm_per_sr": 200, "total_efficiency_1e-9_per_cm_per_sr": 760, "lines": [{"frequency_cm-1": 109, "symmetry": "A", "area_percent_of_strongest": 37, "kinetic_energy_and_motion": "O 72%, As 25%"}, {"frequency_cm-1": 121, "symmetry": "A", "area_percent_of_strongest": 48, "kinetic_energy_and_motion": "O 75%"}, {"frequency_cm-1": 149, "symmetry": "A", "area_percent_of_strongest": 12, "kinetic_energy_and_motion": "As 51%, O 48%"}, {"frequency_cm-1": 157, "symmetry": "A", "area_percent_of_strongest": 39, "kinetic_energy_and_motion": "O 76%, As 20%"}, {"frequency_cm-1": 186, "symmetry": "A", "area_percent_of_strongest": 8, "kinetic_energy_and_motion": "As 59%, O 41%"}, {"frequency_cm-1": 224, "symmetry": "A", "area_percent_of_strongest": 9, "kinetic_energy_and_motion": "O 71%, As 25%"}, {"frequency_cm-1": 257, "symmetry": "A", "area_percent_of_strongest": 7, "kinetic_energy_and_motion": "O 69%, As 27%"}, {"frequency_cm-1": 268, "symmetry": "A", "area_percent_of_strongest": 11, "kinetic_energy_and_motion": "As 61%, O 38%"}, {"frequency_cm-1": 316, "symmetry": "A", "area_percent_of_strongest": 12, "kinetic_energy_and_motion": "O 71%, As 25%"}, {"frequency_cm-1": 345, "symmetry": "A", "area_percent_of_strongest": 10, "kinetic_energy_and_motion": "O 84%"}, {"frequency_cm-1": 458, "symmetry": "A", "area_percent_of_strongest": 51, "kinetic_energy_and_motion": "O 71%, As 23%; stretches As–O"}, {"frequency_cm-1": 516, "symmetry": "A", "area_percent_of_strongest": 12, "kinetic_energy_and_motion": "O 68%, As 31%; stretches As–O"}, {"frequency_cm-1": 575, "symmetry": "A", "area_percent_of_strongest": 100, "kinetic_energy_and_motion": "O 74%, As 25%; stretches As–O"}, {"frequency_cm-1": 621, "symmetry": "A", "area_percent_of_strongest": 3, "kinetic_energy_and_motion": "O 92%; stretches As–O"}, {"frequency_cm-1": 672, "symmetry": "A", "area_percent_of_strongest": 3, "kinetic_energy_and_motion": "O 87%; bends CO₃ groups"}, {"frequency_cm-1": 743, "symmetry": "A", "area_percent_of_strongest": 5, "kinetic_energy_and_motion": "O 94%; bends CO₃ groups"}, {"frequency_cm-1": 801, "symmetry": "A", "area_percent_of_strongest": 1, "kinetic_energy_and_motion": "C 50%, O 47%; bends CO₃ groups"}, {"frequency_cm-1": 832, "symmetry": "A", "area_percent_of_strongest": "<1", "kinetic_energy_and_motion": "O 69%, C 27%; stretches As–O"}, {"frequency_cm-1": 1027, "symmetry": "A", "area_percent_of_strongest": 2, "kinetic_energy_and_motion": "O 91%; stretches C–O"}, {"frequency_cm-1": 1231, "symmetry": "A", "area_percent_of_strongest": 1, "kinetic_energy_and_motion": "C 70%, O 29%; stretches C–O antisymmetrically"}, {"frequency_cm-1": 1647, "symmetry": "A", "area_percent_of_strongest": 17, "kinetic_energy_and_motion": "C 67%, O 33%; stretches C–O antisymmetrically"}], "optical_modes_by_where_symmetry_allows_them": {"Raman and infrared": "21A"}, "mean_electronic_permittivity": 3.28}, "structure": {"cell": {"a": 4.555, "b": 4.905, "c": 5.516, "alpha": 93.15, "beta": 98.22, "gamma": 112.85}, "sites": [["C", "1a", 0, 0, 0], ["As", "1a", 0.0917, 0.5848, 0.6876], ["As", "1a", 0.4907, 0.0716, 0.3781], ["O", "1a", 0.0308, 0.7403, 0.9819], ["O", "1a", 0.2173, 0.2023, 0.1733], ["O", "1a", 0.1822, 0.9291, 0.5587], ["O", "1a", 0.6793, 0.4418, 0.5317], ["O", "1a", 0.7879, 0.0506, 0.8745]], "relaxed_in": "r²SCAN+rVV10", "starting_structure": "a calculated one from the Alexandria database"}, "ground_state": {"method": "r²SCAN+rVV10", "program": "dft", "energy_above_hull_meV_per_atom": 57, "magnetic_order": "none"}, "notes_on_the_results": {"notes": ["In the vibration at 575 cm⁻¹, with the largest move of an atom taken as 0.1 Å, the first-order changes of length include +0.02 to +0.07 Å for As–O (1.78 to 1.88 Å long, and changing most at 1.79).", "For the three strongest lines, the sites with at least 15% of the kinetic energy are: O4 (40%) and O3 (28%) in the A line at 575 cm⁻¹; O1 (35%), O2 (27%) and As1 (17%) in the A line at 458 cm⁻¹; O5 (29%) and O3 (15%) in the A line at 121 cm⁻¹. An element's sites are numbered in the structure's order.", "Polar modes are given at their transverse frequencies, with only the Raman area that is scattered within about 15 cm⁻¹ of those. Their longitudinal and oblique waves scatter at other frequencies, up to 1716 cm⁻¹, and are left out of the lines, the total and the shares.", "The remaining notes are on the crystal's structure and ground state.", "The crystal's relaxation moved far from the starting structure."]}, "run_times": {"this_property": ["r²SCAN+rVV10 finite-difference Γ-point phonons with their ground state (8 atoms, 100 k-points): 85 s on 16 vCPUs (Intel Xeon).", "r²SCAN DFPT permittivity and Born charges with their ground state (8 atoms, 100 k-points, further k-points of its own for the field's response): 13 s on 16 vCPUs (Intel Xeon).", "r²SCAN DFPT Raman tensors and χ⁽²⁾ with their ground state (8 atoms, 48 k-points, 100-point k-mesh for the density and further k-points of its own for the field's response): 37 s on 16 vCPUs (Intel Xeon).", "Together these used 36 vCPU-minutes."]}}